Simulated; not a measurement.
{"material": "amorphous SiO₂/largely crystalline HfO₂ with an oxide layer of Ti, at 10.9×10¹⁴ cations/cm²", "family": "thinner and thicker dipole layers between amorphous silica and largely crystalline hafnia", "design": {"dopant": "Ti", "codopant": null, "share": 50, "cations": 12}, "added_cations_1e14_per_cm2": {"Ti": 10.88}, "method": "Learned potentials made this structure. NEP89 quenched the two films, and PET-MAD relaxed them, and then, with every mass set to 25 u, melted the middle of the stack at 5000 K, held it at 3200 K for 4.5 ps, cooled it to 1400 K in 9 ps and then to 100 K, and relaxed it. r²SCAN at 500 eV (PAW, Γ point, dipole correction) then relaxed it for up to 12 steps, towards 0.12 eV/Å. Atoms tagged 0 stayed where the potentials put them, and those tagged 2 moved as one body. The undoped stacks' and crystalline oxides' values were calculated beforehand in the DFT code, with the same PAW files. A threshold shift is the vacuum step of a blank, which is the same stack with a layer of HfO₂, less this stack's. The blank's layer has as many cations as this one. What HSE06 adds to the blank is taken from a blank with eight. No cell was tested for whether bonds still join the silica to the hafnia.", "check_against_measurements": "At this dose the method failed its check. With La, Al and Y, mean shifts from the blank were 0.37 V off, where predicting no shift gives 0.29, though the three came out in the measured order. From the stack with no layer, which wasn't the check's zero, they were 0.20 V off. The measured values were interpolated or scaled from other doses, and the other elements and quantities are unchecked at this one. Measured with Ti alone, in other stacks: about +0.25 V for 1 nm of its oxide (Maeng et al., Applied Physics Letters 96, 082905, 2010).", "limits": "There is no silicon channel, gate metal or fixed charge, and the layer was put at the interface by hand. The potentials have no explicit long-range electrostatics. PET-MAD's energies favour large dipoles more than r²SCAN's do, so it probably exaggerates differences between layers. The slab's free faces can set its gap. The melt's height is fixed by an assumed volume for each oxide, which the added thickness mostly repeats.", "note": "This is one small glass. Its step scatters from glass to glass by 0.6 to 1.2 V, depending on the layer, so only the mean of many is a prediction. A state's shares are as the DFT code divides it among the atoms, and another division would give other shares.", "zero_of_the_shifts": "The blank only adds HfO₂ to HfO₂, which should shift nothing, yet its vacuum step lies 0.41 ± 0.05 V from that of the stack with no layer, for an unknown cause. So the zero of these shifts is unsure by about that much, and those from the blank were mostly more negative than the measured ones. This layer's mean shift is negative from the blank and positive from the stack with no layer, so the calculation doesn't show which way it moves a threshold.", "threshold_shift_of_all_cells_V": {"mean": -0.198, "standard_error": 0.073, "cells": 126, "mean_from_the_stack_with_no_layer": 0.211}, "r2SCAN": {"vacuum_step_hafnia_less_silica_eV": -1.478, "slab_gap_eV": 3.04, "highest_filled_state_shares": {"O": 0.95, "Si": 0.0, "Hf": 0.04, "Ti": 0.0}, "lowest_empty_state_shares": {"O": 0.19, "Si": 0.01, "Hf": 0.01, "Ti": 0.8}, "threshold_shift_V": -0.498, "largest_force_left_eV_per_angstrom": 0.085, "dopants": {"Ti": {"effective_coordination_number": 4.47, "oxygen_bond_angstrom": 1.883, "share_of_its_oxygens_on_Si": 0.16, "share_of_its_oxygens_on_Hf": 0.78}}, "Si_O_Si_bridges": 45, "oxygens_on_one_Si": 7, "O_O_bonds": 0}, "structure_from_the_learned_potentials": {"cell_angstrom": [10.5, 10.5, 30.0], "elements": "O O Si O Si O O O O O Si Si O O O O O O O Si O O Si O O O O O Si O O O O Si O Si O Si O O Si O O O Si O O O Si O Si Si Si Si Si O O O O O O O O O Si Si Si Si O Si O Si Hf O O O Hf Hf O O O O O O Hf Hf O O O O O O O O O O O O O O O Hf Hf O O Hf Hf O O Hf Hf O O O Hf O O Hf Hf Hf O Hf O O O O O Hf O O Hf Hf O Hf O O O O Hf Hf O O Hf Hf Ti O O O O O Ti Ti O O O O Ti O Ti O O O O Ti Ti O O O Ti Ti O O Ti Ti Ti O O O O O", "tags": "000100110111100000111011001101010000010101100100101111111100111110000000112212212121222121111221222222112111122221221122112121122211211112121112111111111111111111111111111111111111", "positions_angstrom": [[3.497, 2.172, 6.263], [4.709, 10.22, 8.59], [0.591, 2.062, 8.625], [7.415, 2.549, 9.374], [2.102, 1.363, 6.273], [1.678, 7.81, 5.165], [1.006, 1.998, 10.181], [2.8, 3.992, 10.367], [9.574, 1.588, 8.281], [8.846, 0.532, 10.45], [6.06, 3.384, 9.158], [10.17, 5.445, 12.067], [5.452, 3.829, 10.564], [1.025, 2.388, 5.608], [9.637, 4.157, 6.356], [4.038, 8.484, 5.817], [7.383, 0.137, 8.232], [5.687, 0.768, 6.423], [4.804, 8.544, 10.48], [4.126, 4.596, 11.07], [10.116, 5.998, 10.443], [10.448, 8.305, 8.898], [4.5, 10.122, 10.232], [8.84, 4.675, 12.752], [1.365, 6.654, 7.546], [8.922, 6.267, 7.977], [8.207, 7.704, 10.271], [2.339, 7.772, 9.814], [2.509, 8.99, 5.923], [10.455, 0.738, 12.659], [2.26, 10.498, 5.398], [3.114, 10.42, 11.079], [4.19, 7.248, 8.194], [8.236, 1.189, 9.1], [9.948, 6.637, 5.63], [6.011, 10.142, 7.564], [7.526, 5.428, 5.936], [3.922, 7.401, 9.784], [5.747, 3.474, 6.338], [4.031, 4.354, 12.674], [4.978, 2.168, 6.878], [0.745, 7.489, 15.31], [0.451, 4.014, 11.648], [4.911, 2.234, 8.521], [9.001, 5.64, 6.485], [9.421, 7.066, 12.563], [5.216, 6.1, 6.298], [1.629, 1.094, 7.822], [1.654, 3.14, 11.142], [0.963, 3.523, 7.985], [5.628, 8.324, 13.599], [9.437, 7.026, 9.365], [6.056, 0.746, 12.435], [3.821, 2.835, 13.235], [8.166, 7.875, 11.891], [4.257, 6.122, 10.667], [3.714, 2.751, 14.832], [9.701, 4.713, 15.466], [6.573, 4.87, 8.391], [2.074, 9.091, 7.476], [8.726, 9.335, 12.459], [5.747, 0.458, 10.862], [8.892, 2.225, 14.66], [7.622, 1.17, 12.599], [8.953, 0.408, 12.046], [6.244, 4.941, 6.784], [4.938, 7.596, 6.826], [1.471, 7.997, 8.471], [6.199, 8.6, 7.098], [1.042, 6.544, 5.947], [1.518, 5.007, 5.663], [0.704, 3.779, 6.383], [1.094, 8.996, 16.775], [8.171, 2.82, 20.771], [6.378, 6.608, 23.02], [9.878, 4.085, 22.83], [6.499, 4.124, 20.753], [8.128, 5.492, 23.312], [8.123, 9.371, 24.766], [2.979, 8.41, 15.945], [6.378, 4.083, 22.828], [8.24, 5.248, 21.207], [2.877, 6.607, 23.021], [1.128, 3.139, 14.512], [4.627, 5.493, 23.312], [1.126, 0.245, 23.298], [8.131, 6.932, 24.832], [3.484, 7.642, 20.278], [9.877, 1.364, 23.012], [0.869, 8.212, 20.595], [9.819, 8.245, 17.582], [8.217, 5.766, 17.318], [4.697, 5.309, 21.196], [4.625, 9.372, 24.769], [4.627, 6.932, 24.835], [9.014, 8.302, 19.991], [6.374, 9.336, 22.816], [4.626, 4.118, 24.781], [9.878, 6.61, 23.01], [4.625, 1.677, 24.826], [9.878, 9.338, 22.814], [6.378, 8.082, 24.402], [2.756, 6.078, 17.336], [4.716, 9.934, 18.735], [2.877, 9.333, 22.815], [6.645, 4.219, 17.277], [9.872, 4.262, 17.575], [3.032, 1.9, 17.524], [10.204, 9.84, 15.125], [1.126, 5.493, 23.31], [9.878, 8.08, 24.397], [1.128, 4.119, 24.782], [1.127, 1.676, 24.828], [3.224, 5.056, 18.993], [2.877, 8.082, 24.403], [2.876, 1.359, 23.01], [8.143, 10.482, 21.17], [4.57, 1.557, 18.89], [9.877, 2.826, 24.41], [6.377, 2.825, 24.408], [1.132, 4.794, 21.182], [1.156, 1.449, 18.461], [8.126, 4.118, 24.784], [1.234, 4.784, 16.939], [2.875, 4.083, 22.827], [6.136, 7.78, 20.152], [1.08, 0.092, 21.221], [4.625, 0.243, 23.296], [1.122, 6.931, 24.832], [6.377, 1.36, 23.014], [5.085, 8.859, 16.906], [3.02, 3.959, 20.65], [8.127, 1.676, 24.83], [2.674, 9.413, 20.496], [4.523, 10.467, 21.146], [5.421, 2.77, 17.616], [6.978, 8.617, 17.509], [1.126, 9.371, 24.768], [0.152, 1.423, 15.032], [8.127, 0.246, 23.297], [10.492, 2.336, 16.945], [6.719, 0.929, 19.259], [6.268, 9.709, 20.465], [2.877, 2.825, 24.406], [3.268, 1.243, 15.804], [4.567, 7.01, 17.747], [9.824, 0.489, 19.237], [6.885, 4.276, 15.284], [1.544, 7.389, 18.096], [2.289, 0.556, 14.146], [1.045, 4.844, 14.907], [2.566, 7.517, 14.318], [5.697, 9.918, 13.27], [5.127, 1.964, 12.873], [4.618, 0.173, 16.068], [2.549, 2.165, 19.865], [10.416, 7.368, 19.28], [10.035, 5.555, 19.267], [10.047, 8.263, 14.148], [1.451, 8.76, 13.097], [2.778, 5.844, 15.193], [4.085, 7.783, 13.361], [1.459, 0.474, 16.46], [8.248, 7.554, 16.84], [8.386, 1.683, 19.384], [6.73, 7.61, 12.595], [2.508, 2.313, 12.312], [8.597, 7.703, 15.064], [1.841, 10.498, 12.53], [4.841, 6.632, 19.679], [1.821, 9.976, 18.686], [6.148, 5.136, 19.058], [9.895, 9.684, 20.82], [8.405, 3.936, 14.36], [9.858, 4.275, 20.784], [10.365, 3.071, 19.39], [5.835, 8.106, 15.174], [8.12, 3.098, 18.016], [0.854, 5.795, 13.284], [4.923, 2.846, 20.454]]}, "structure_after_r2SCAN": {"cell_angstrom": [10.5, 10.5, 30.0], "elements": "O O Si O Si O O O O O Si Si O O O O O O O Si O O Si O O O O O Si O O O O Si O Si O Si O O Si O O O Si O O O Si O Si Si Si Si Si O O O O O O O O O Si Si Si Si O Si O Si Hf O O O Hf Hf O O O O O O Hf Hf O O O O O O O O O O O O O O O Hf Hf O O Hf Hf O O Hf Hf O O O Hf O O Hf Hf Hf O Hf O O O O O Hf O O Hf Hf O Hf O O O O Hf Hf O O Hf Hf Ti O O O O O Ti Ti O O O O Ti O Ti O O O O Ti Ti O O O Ti Ti O O Ti Ti Ti O O O O O", "tags": "000100110111100000111011001101010000010101100100101111111100111110000000112212212121222121111221222222112111122221221122112121122211211112121112111111111111111111111111111111111111", "positions_angstrom": [[3.497, 2.172, 6.263], [4.709, 10.22, 8.59], [0.591, 2.062, 8.625], [7.422, 2.549, 9.381], [2.102, 1.363, 6.273], [1.678, 7.81, 5.165], [1.022, 1.998, 10.172], [2.83, 4.038, 10.269], [9.574, 1.588, 8.281], [8.839, 0.495, 10.417], [6.068, 3.38, 9.147], [10.176, 5.494, 11.945], [5.469, 3.832, 10.552], [1.025, 2.388, 5.608], [9.637, 4.157, 6.356], [4.038, 8.484, 5.817], [7.383, 0.137, 8.232], [5.687, 0.768, 6.423], [4.79, 8.591, 10.485], [4.147, 4.634, 11.0], [10.139, 6.05, 10.365], [10.448, 8.305, 8.898], [4.484, 10.162, 10.21], [8.83, 4.705, 12.547], [1.365, 6.654, 7.546], [8.922, 6.267, 7.977], [8.178, 7.734, 10.2], [2.34, 7.783, 9.815], [2.509, 8.99, 5.923], [10.382, 0.84, 12.603], [2.26, 10.498, 5.398], [3.081, 10.477, 10.997], [4.19, 7.248, 8.194], [8.236, 1.189, 9.1], [9.948, 6.637, 5.63], [6.011, 10.142, 7.564], [7.526, 5.428, 5.936], [3.928, 7.438, 9.776], [5.747, 3.474, 6.338], [4.03, 4.428, 12.603], [4.978, 2.168, 6.878], [0.667, 7.576, 15.139], [0.484, 4.072, 11.547], [4.911, 2.234, 8.521], [9.001, 5.64, 6.485], [9.368, 7.096, 12.487], [5.216, 6.1, 6.298], [1.629, 1.094, 7.822], [1.682, 3.197, 11.055], [0.963, 3.523, 7.985], [5.576, 8.361, 13.477], [9.421, 7.061, 9.324], [6.02, 0.805, 12.394], [3.811, 2.918, 13.159], [8.123, 7.904, 11.815], [4.309, 6.157, 10.626], [3.63, 2.893, 14.745], [9.63, 4.856, 15.236], [6.573, 4.87, 8.391], [2.074, 9.091, 7.476], [8.694, 9.363, 12.401], [5.706, 0.538, 10.823], [8.789, 2.334, 14.55], [7.585, 1.215, 12.539], [8.905, 0.443, 12.009], [6.244, 4.941, 6.784], [4.938, 7.596, 6.826], [1.471, 7.997, 8.471], [6.199, 8.6, 7.098], [1.042, 6.544, 5.947], [1.518, 5.007, 5.663], [0.704, 3.779, 6.383], [1.027, 9.173, 16.557], [8.07, 3.059, 20.485], [6.33, 6.919, 22.719], [9.83, 4.396, 22.529], [6.445, 4.375, 20.47], [8.079, 5.804, 23.011], [8.075, 9.683, 24.465], [2.879, 8.551, 15.715], [6.329, 4.395, 22.528], [8.183, 5.512, 20.909], [2.829, 6.919, 22.721], [1.068, 3.239, 14.315], [4.579, 5.805, 23.011], [1.078, 0.556, 22.997], [8.082, 7.244, 24.531], [3.404, 7.867, 20.019], [9.828, 1.676, 22.711], [0.813, 8.476, 20.355], [9.743, 8.427, 17.363], [8.127, 5.952, 17.069], [4.646, 5.582, 20.913], [4.576, 9.684, 24.469], [4.579, 7.244, 24.534], [8.947, 8.546, 19.741], [6.326, 9.647, 22.516], [4.577, 4.43, 24.48], [9.829, 6.922, 22.709], [4.577, 1.988, 24.526], [9.829, 9.65, 22.514], [6.33, 8.394, 24.102], [2.676, 6.288, 17.088], [4.586, 10.111, 18.532], [2.829, 9.645, 22.515], [6.541, 4.412, 17.014], [9.786, 4.457, 17.335], [2.988, 2.008, 17.344], [10.174, 9.954, 14.964], [1.078, 5.804, 23.01], [9.829, 8.392, 24.096], [1.08, 4.43, 24.482], [1.078, 1.988, 24.528], [3.163, 5.266, 18.72], [2.829, 8.393, 24.102], [2.828, 1.671, 22.71], [8.096, 10.764, 20.875], [4.51, 1.764, 18.718], [9.829, 3.138, 24.109], [6.328, 3.137, 24.108], [1.076, 5.091, 20.889], [1.09, 1.654, 18.261], [8.077, 4.43, 24.484], [1.152, 4.969, 16.719], [2.827, 4.395, 22.526], [6.075, 8.002, 19.91], [1.029, 0.38, 20.905], [4.577, 0.555, 22.996], [1.074, 7.243, 24.532], [6.328, 1.672, 22.713], [5.039, 9.04, 16.713], [2.969, 4.21, 20.383], [8.078, 1.988, 24.53], [2.656, 9.653, 20.215], [4.492, 10.775, 20.855], [5.34, 2.978, 17.422], [6.916, 8.892, 17.348], [1.077, 9.683, 24.468], [0.062, 1.562, 14.86], [8.078, 0.558, 22.996], [10.435, 2.53, 16.751], [6.628, 1.128, 18.983], [6.229, 9.929, 20.21], [2.828, 3.137, 24.106], [3.205, 1.344, 15.639], [4.479, 7.218, 17.511], [9.736, 0.709, 18.952], [6.802, 4.426, 15.028], [1.463, 7.574, 17.878], [2.274, 0.613, 13.984], [1.0, 4.94, 14.729], [2.482, 7.612, 14.096], [5.671, 9.956, 13.183], [5.113, 2.019, 12.879], [4.597, 0.31, 15.829], [2.48, 2.423, 19.634], [10.365, 7.59, 19.065], [9.944, 5.783, 18.992], [9.974, 8.362, 14.006], [1.37, 8.856, 12.924], [2.729, 5.96, 14.992], [4.036, 7.852, 13.198], [1.383, 0.668, 16.264], [8.147, 7.757, 16.673], [8.291, 1.895, 19.118], [6.68, 7.644, 12.488], [2.534, 2.381, 12.218], [8.496, 7.887, 14.908], [1.786, 10.584, 12.388], [4.777, 6.871, 19.419], [1.724, 10.156, 18.438], [6.071, 5.366, 18.778], [9.854, 9.942, 20.53], [8.332, 4.031, 14.166], [9.807, 4.538, 20.509], [10.295, 3.299, 19.158], [5.772, 8.138, 15.051], [8.028, 3.29, 17.74], [0.869, 5.909, 13.108], [4.86, 3.115, 20.226]]}, "run_times": ["melt and quench of 2 cells with the learned potential PET-MAD, 64 runs (180 atoms): 2,387 to 5,662 s each on 4 vCPUs (AMD EPYC, Intel Xeon).", "r²SCAN relaxation, 128 runs (180 atoms): 97 to 650 s each on 16 vCPUs (AMD EPYC, Intel Xeon).", "HSE06 single point, 4 runs (180 atoms): 464 to 600 s each on 16 vCPUs (AMD EPYC)."]}